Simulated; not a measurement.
{"material": "amorphous ErLaO₃ on Si", "family": "amorphous insulators on silicon, germanium and other cubic channels", "design": {"channel": "Si", "host": "La", "guest": "Er", "share": 0.5, "nitrogen": 0}, "what": "one cell of amorphous ErLaO₃", "formula": "Er19La19O57", "method": "Quenched from the melt with the learned potential PET-MAD, which also gave the vibrations, and relaxed with its cell in r²SCAN (our DFT code). The gap with vibrations is from one snapshot, so its difference from the gap at rest is noisy. A gap is at Γ. It passes over one filled level for every 20 anions, and up to as many empty ones that are spread over fewer than ten atoms. The optical permittivity is from r²SCAN in VASP.", "check_against_measurements": {"summary": "This method failed its check, against internal photoemission from one group on 12 channels and photoemission from seven groups on silicon. Between channels, a change in the insulator's conduction edge over the channel's valence edge was 0.68 eV off (root mean square), where 0.5 was allowed and predicting no change gives 0.70. A change of insulator was 0.69 eV off for electrons, against 0.64, and 0.87 for holes, against 0.92. Without silica, both were about twice as far off as predicting no change. Against internal photoemission, the conduction edges of insulators other than silica lay 0.5 eV too low on silicon, on average, and 0.5 eV too high on germanium. Barriers for holes were 0.7 eV too high on average, and Al₂O₃'s and HfO₂'s on silicon 0.9 to 2.3 eV too high. Nine of the alloy channels weren't compared, SiGe among them. The channel's gap, which the barrier for electrons subtracts, is unchecked, as are the density, the permittivity and the bonds.", "properties": {}}, "known_limit": "Where our DFT code holds a lanthanide's 4f shell in the core, it uses pslibrary's PAW files with an added f projector. That projector was set by agreement with VASP, so a repeat in VASP isn't wholly independent.", "caveats": ["The learned potential treated Er as Y. DFT has Er with its 4f shell in the core, so the edges leave out any 4f levels.", "By our own rule, a cell is partly crystallised if its cations' strongest Bragg peak is over half a perfect crystal's. Glassy ones have 0.15 to 0.4 of it, and some lie between.", "The hybrid's gaps of these glasses can miss those of real films by about 2 eV either way. Silica's is 9.9 eV against a measured 8.9 (Afanas'ev and Stesmans, 2000)."], "quench_ps": 13.8, "partly_crystallised": false, "density_g_cm3": 7.063, "optical_permittivity_zz": 3.894, "gap_ev": {"r2scan": 3.541, "hse06": 4.523, "dielectric_dependent_pbe0": 5.316, "dielectric_dependent_pbe0_with_vibrations": 5.193}, "cations": {"Er": {"anions_around": 5.789, "median_bond_angstrom": 2.231}, "La": {"anions_around": 6.211, "median_bond_angstrom": 2.448}}, "largest_force_left_ev_angstrom": 0.056, "structure_from_learned_potential": {"lattice_angstrom": [[11.718, 0.0, 0.0], [0.0, 11.718, 0.0], [0.0, 0.0, 11.718]], "sites_fractional": [["La", 0.2562, 0.2591, 0.8654], ["Er", 0.7684, 0.5636, 0.0189], ["O", 0.3113, 0.9452, 0.6312], ["Er", 0.8283, 0.1315, 0.1133], ["O", 0.3286, 0.7383, 0.7762], ["O", 0.4414, 0.2258, 0.196], ["O", 0.8121, 0.9422, 0.011], ["Er", 0.541, 0.3422, 0.0855], ["O", 0.9903, 0.7628, 0.2272], ["La", 0.4826, 0.0772, 0.9938], ["O", 0.6108, 0.4701, 0.6538], ["O", 0.1102, 0.7127, 0.6813], ["Er", 0.3505, 0.5921, 0.0604], ["O", 0.6072, 0.2259, 0.7567], ["O", 0.4645, 0.7503, 0.0557], ["O", 0.4347, 0.7378, 0.4678], ["O", 0.2298, 0.9548, 0.2799], ["O", 0.7285, 0.8415, 0.3283], ["O", 0.2717, 0.563, 0.571], ["La", 0.4602, 0.069, 0.6717], ["Er", 0.2726, 0.5489, 0.7555], ["O", 0.6688, 0.2041, 0.0359], ["La", 0.0635, 0.5857, 0.5125], ["O", 0.6389, 0.773, 0.6961], ["La", 0.656, 0.8239, 0.1314], ["O", 0.9559, 0.5642, 0.0631], ["La", 0.6032, 0.4518, 0.4557], ["O", 0.64, 0.438, 0.9504], ["O", 0.3451, 0.0843, 0.8347], ["La", 0.6098, 0.8122, 0.4969], ["Er", 0.9978, 0.3659, 0.7074], ["La", 0.7323, 0.171, 0.5953], ["La", 0.966, 0.0894, 0.8231], ["La", 0.7563, 0.604, 0.6812], ["O", 0.8779, 0.754, 0.7718], ["O", 0.9579, 0.5314, 0.3378], ["O", 0.1928, 0.2601, 0.0567], ["Er", 0.9765, 0.851, 0.6379], ["O", 0.9474, 0.2689, 0.1785], ["O", 0.8358, 0.9855, 0.7012], ["O", 0.9006, 0.2177, 0.9584], ["Er", 0.3298, 0.6082, 0.3713], ["Er", 0.2803, 0.3569, 0.2072], ["La", 0.222, 0.9064, 0.8746], ["O", 0.7221, 0.6389, 0.1831], ["O", 0.8808, 0.1821, 0.4622], ["O", 0.1247, 0.4521, 0.8276], ["Er", 0.1735, 0.0702, 0.6], ["O", 0.4215, 0.4457, 0.4121], ["O", 0.0712, 0.0138, 0.9858], ["O", 0.9693, 0.0063, 0.2185], ["O", 0.6205, 0.2635, 0.4535], ["O", 0.1767, 0.2421, 0.3184], ["La", 0.5086, 0.735, 0.857], ["La", 0.011, 0.632, 0.8522], ["La", 0.5458, 0.1172, 0.3301], ["O", 0.7151, 0.6284, 0.4815], ["O", 0.3443, 0.3766, 0.72], ["O", 0.3334, 0.1684, 0.5636], ["O", 0.1891, 0.7289, 0.4334], ["O", 0.6015, 0.0162, 0.5174], ["Er", 0.8344, 0.6781, 0.3344], ["La", 0.0181, 0.3753, 0.024], ["Er", 0.089, 0.5995, 0.2018], ["Er", 0.0918, 0.8598, 0.3565], ["La", 0.9944, 0.3185, 0.3638], ["O", 0.3094, 0.9807, 0.0462], ["O", 0.4154, 0.5468, 0.8814], ["O", 0.5651, 0.9384, 0.8754], ["O", 0.0826, 0.3787, 0.5418], ["O", 0.0489, 0.9778, 0.4958], ["O", 0.7278, 0.0947, 0.2667], ["O", 0.9354, 0.5356, 0.658], ["O", 0.0975, 0.7705, 0.9657], ["Er", 0.356, 0.865, 0.178], ["Er", 0.7447, 0.8785, 0.8304], ["Er", 0.9785, 0.8742, 0.0711], ["La", 0.2822, 0.3531, 0.5171], ["O", 0.5176, 0.9591, 0.1898], ["O", 0.8571, 0.2472, 0.7273], ["O", 0.4318, 0.4743, 0.1654], ["O", 0.1081, 0.2034, 0.7313], ["O", 0.9399, 0.7687, 0.4721], ["O", 0.0933, 0.9633, 0.7356], ["Er", 0.7517, 0.2953, 0.8788], ["Er", 0.287, 0.7686, 0.5922], ["O", 0.1923, 0.4862, 0.3299], ["Er", 0.5127, 0.3931, 0.7973], ["O", 0.4406, 0.284, 0.9461], ["La", 0.854, 0.003, 0.3821], ["La", 0.1537, 0.0977, 0.1643], ["O", 0.1922, 0.4896, 0.0865], ["O", 0.8681, 0.454, 0.8778], ["O", 0.703, 0.7176, 0.9428], ["O", 0.2718, 0.6925, 0.2049]]}, "structure_after_r2scan": {"lattice_angstrom": [[11.768, -0.002, 0.004], [-0.002, 11.738, -0.15], [0.004, -0.15, 11.455]], "sites_fractional": [["La", 0.2602, 0.263, 0.8613], ["Er", 0.7698, 0.5649, 0.0148], ["O", 0.3125, 0.9425, 0.6239], ["Er", 0.8283, 0.1277, 0.1096], ["O", 0.3327, 0.7348, 0.7726], ["O", 0.4416, 0.2238, 0.1881], ["O", 0.8205, 0.944, 0.0091], ["Er", 0.5414, 0.3464, 0.0882], ["O", 0.9884, 0.7612, 0.2269], ["La", 0.4766, 0.0804, 0.0035], ["O", 0.6032, 0.4922, 0.6685], ["O", 0.1124, 0.7162, 0.6814], ["Er", 0.3472, 0.5917, 0.0603], ["O", 0.6112, 0.2367, 0.7558], ["O", 0.4615, 0.746, 0.0607], ["O", 0.4333, 0.7283, 0.4644], ["O", 0.2252, 0.9501, 0.282], ["O", 0.7303, 0.8403, 0.3321], ["O", 0.2736, 0.5629, 0.5669], ["La", 0.4562, 0.0734, 0.6661], ["Er", 0.2772, 0.5477, 0.7524], ["O", 0.6721, 0.2111, 0.0431], ["La", 0.0622, 0.5857, 0.5107], ["O", 0.64, 0.7862, 0.694], ["La", 0.6544, 0.8314, 0.13], ["O", 0.9564, 0.5632, 0.0615], ["La", 0.584, 0.4613, 0.4687], ["O", 0.6415, 0.4388, 0.9559], ["O", 0.3477, 0.0828, 0.8383], ["La", 0.6044, 0.8151, 0.4914], ["Er", 0.9963, 0.3665, 0.7086], ["La", 0.7332, 0.1755, 0.593], ["La", 0.9668, 0.0891, 0.8214], ["La", 0.7593, 0.6142, 0.6781], ["O", 0.8838, 0.7594, 0.7749], ["O", 0.9537, 0.5321, 0.3326], ["O", 0.1943, 0.2591, 0.056], ["Er", 0.9794, 0.8498, 0.6397], ["O", 0.9528, 0.2556, 0.1779], ["O", 0.8381, 0.9818, 0.7003], ["O", 0.8967, 0.2169, 0.958], ["Er", 0.3244, 0.6031, 0.3678], ["Er", 0.28, 0.3602, 0.2046], ["La", 0.2225, 0.9025, 0.8766], ["O", 0.7256, 0.6486, 0.1755], ["O", 0.8816, 0.1836, 0.4581], ["O", 0.128, 0.4542, 0.8215], ["Er", 0.1743, 0.0643, 0.5999], ["O", 0.4078, 0.4359, 0.398], ["O", 0.0716, 0.0094, 0.9875], ["O", 0.975, 1.0, 0.2206], ["O", 0.6261, 0.2759, 0.4518], ["O", 0.1812, 0.2481, 0.3224], ["La", 0.5116, 0.7327, 0.8588], ["La", 0.0134, 0.631, 0.8539], ["La", 0.5505, 0.1221, 0.3275], ["O", 0.7095, 0.6272, 0.4748], ["O", 0.3514, 0.3794, 0.7171], ["O", 0.3286, 0.1663, 0.5637], ["O", 0.1878, 0.7277, 0.4316], ["O", 0.5973, 0.023, 0.5145], ["Er", 0.833, 0.6774, 0.3317], ["La", 0.0171, 0.3724, 0.0258], ["Er", 0.0876, 0.6011, 0.1991], ["Er", 0.0917, 0.856, 0.3557], ["La", 0.9908, 0.3207, 0.3632], ["O", 0.3106, 0.9748, 0.0516], ["O", 0.414, 0.5474, 0.883], ["O", 0.5776, 0.9287, 0.9102], ["O", 0.0784, 0.379, 0.5427], ["O", 0.0496, 0.9731, 0.497], ["O", 0.7286, 0.0821, 0.259], ["O", 0.9346, 0.5338, 0.6597], ["O", 0.104, 0.7664, 0.9728], ["Er", 0.3536, 0.861, 0.1835], ["Er", 0.7473, 0.8785, 0.8315], ["Er", 0.9808, 0.8737, 0.0718], ["La", 0.2732, 0.3477, 0.5106], ["O", 0.5111, 0.9529, 0.2068], ["O", 0.8577, 0.2485, 0.7268], ["O", 0.4271, 0.4762, 0.1641], ["O", 0.1081, 0.2038, 0.7291], ["O", 0.9382, 0.7636, 0.475], ["O", 0.0973, 0.9628, 0.7346], ["Er", 0.7521, 0.2975, 0.8809], ["Er", 0.2872, 0.7653, 0.5903], ["O", 0.1838, 0.4883, 0.3262], ["Er", 0.5146, 0.3991, 0.8031], ["O", 0.4432, 0.2897, 0.9466], ["La", 0.8572, 0.9999, 0.3829], ["La", 0.1542, 0.0974, 0.1687], ["O", 0.192, 0.4884, 0.0844], ["O", 0.8697, 0.4487, 0.8783], ["O", 0.7088, 0.7095, 0.9281], ["O", 0.2677, 0.6913, 0.205]]}, "run_times": ["r²SCAN and HSE06 on the channel's crystal in our DFT code (8 atoms): 26 s on 16 vCPUs (Intel Xeon).", "melt, quench and vibrations of the glass with PET-MAD, 6 runs (95 atoms): 1,149 to 1,726 s each on 4 vCPUs (AMD EPYC).", "r²SCAN relaxation of the glass in our DFT code, 6 runs (95 atoms): 202 to 546 s each on 16 vCPUs (AMD EPYC, Intel Xeon).", "levels of the glass in our DFT code, once with HSE06 and twice with dielectric-dependent PBE0, 6 runs (95 atoms): 272 to 396 s each on 16 vCPUs (AMD EPYC).", "melt and quench of the insulator on the channel with PET-MAD, 10 runs (209 atoms): 539 to 1,199 s each on 16 vCPUs (AMD EPYC, Intel Xeon).", "r²SCAN relaxation of the stack in our DFT code, 10 runs (209 atoms): 156 to 407 s each on 16 vCPUs (AMD EPYC, Intel Xeon)."]}